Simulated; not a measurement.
{"formula": "Au5Bi6", "space_group": "C2/m", "property": "electric field gradients and quadrupole couplings", "method": {"name": "r²SCAN+rVV10", "program": "dft", "known_error": "These runs use's own PAW data, which differ from the ground state's."}, "notes": ["Spin–orbit coupling is left out, which can move the gradients at and beside Au and Bi. In our tests it moved some heavy elements' by next to nothing, and Bi's in Bi₂Se₃ by over half."], "structure": {"cell": {"a": 6.572, "b": 10.587, "c": 8.27, "beta": 106.09}, "sites": [["Au", "2a", 0, 0, 0], ["Au", "4g", 0, 0.2751, 0], ["Au", "4h", 0, 0.1315, 0.5], ["Bi", "4i", 0.2942, 0, 0.8008], ["Bi", "8j", 0.2131, 0.3416, 0.7114]], "relaxed_in": "r²SCAN+rVV10", "starting_structure": "a calculated one from the Alexandria database"}, "values": {"sites": {"Au1": {"Vzz_1e21_V_per_m2": 11.0, "asymmetry": 0.17, "isotope": "197Au", "quadrupole_coupling_size_MHz": 145, "highest_NQR_line_MHz": 72.9}, "Au2": {"Vzz_1e21_V_per_m2": 12.9, "asymmetry": 0.4, "isotope": "197Au", "quadrupole_coupling_size_MHz": 170, "highest_NQR_line_MHz": 87.4}, "Au3": {"Vzz_1e21_V_per_m2": 7.5, "asymmetry": 0.53, "isotope": "197Au", "quadrupole_coupling_size_MHz": 99.2, "highest_NQR_line_MHz": 51.9}, "Bi1": {"Vzz_1e21_V_per_m2": -25.3, "asymmetry": 0.69, "Vzz_axis": "at 16° to its shortest bond (to Au)", "isotope": "209Bi", "quadrupole_coupling_size_MHz": 258, "highest_NQR_line_MHz": 41.4}, "Bi2": {"Vzz_1e21_V_per_m2": -18.7, "asymmetry": 0.5, "Vzz_axis": "at 19° to its shortest bond (to Au)", "isotope": "209Bi", "quadrupole_coupling_size_MHz": 191, "highest_NQR_line_MHz": 31.2}}}, "ground_state": {"method": "r²SCAN+rVV10", "program": "dft", "energy_above_hull_meV_per_atom": 50, "magnetic_order": "none"}, "notes_on_the_results": {"notes": ["The gradients are for atoms at rest. Vzz is the tensor's principal value of largest size. A coupling is the size of eQVzz/h, for the isotope's tabulated quadrupole moment Q (Stone, IAEA, INDC(NDS)-0833, 2021, and for Bi arXiv:2503.19488). A site's number counts its element's sites in the structure's order.", "By Löwdin's projections in the DFT code, Bi1's p orbital along the axis of Vzz holds 1.13 electrons, and the two across it 1.05 each on average; Bi2's p orbital along the axis of Vzz holds 1.13 electrons, and the two across it 1.04 each on average. These counts move charge from anions to cations, so they compare only between sites with like neighbours, and to about 0.03 electron. In our tests an imbalance of under 0.2 electron followed the gradient poorly.", "The gradient at Au1, Au2 and Au3 is less sure than the known error says. Those of linear gold(I) were 11 to 38% too small, and those of square-planar gold(III) up to 1.9 mm/s off, most of all where the measured one is near zero.", "At Au1, Au2 and Au3, a coarser mesh of k-points may change the gradient by up to a quarter, or by 0.04 × 10²¹ V/m² where it is small."]}, "run_times": {"this_property": ["r²SCAN+rVV10 single point with electric field gradients (11 atoms, 700 k-points): 92 s on 16 vCPUs (Intel Xeon).", "r²SCAN+rVV10 single point with electric field gradients on a coarser k-mesh as a check (11 atoms, 360 k-points): 1.7 min on 4 vCPUs (Intel Xeon).", "r²SCAN+rVV10 single point (11 atoms, 360 k-points): 26 s on 16 vCPUs (AMD EPYC).", "Together these used 38 vCPU-minutes."]}}